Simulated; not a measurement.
{"property": "core-level binding energies and their shifts (XPS)", "surface": "bare cubic TaN(100), distorted", "species": "NF3 (nitrogen trifluoride), after a reaction on the surface. It is split into N (bonded to the surface's Ta) and 3 × F (bonded to the surface's Ta). Within the adsorbate 3 F–N bonds opened. Within the slab 6 Ta–N bonds opened and 1 Ta–N bond formed.", "structure_from": "r²SCAN+rVV10 in our DFT code relaxed it, after a search with a learned potential. That search was for the whole adsorbate and met this product on the way, so other products may lie lower, and the barrier to it wasn't calculated. In that functional it lies at -14.43 eV from the clean slab and the free adsorbate.", "series": ["Core levels of the products of the adsorption of fluorinating gases on bare cubic TaN(100), distorted, changing the gas", "Core levels of the products of the adsorption of the compounds MF3 on bare cubic TaN(100), distorted, changing the central atom M"], "slab": "The slab was cut from the bulk crystal, with 3 atomic layers. The lowest is held at the bulk's places. The best arrangements from annealing with the learned potential PET-MAD-S were at most 0.01 eV lower in DFT. Here its cell has 48 Ta, 49 N and 3 F in all, on 1.54 nm², which makes 0.65 of the added species per nm². Real cubic TaN has vacancies. This perfect, thin slab distorts, which lifts one top N in four and lowers the energy by about 0.17 eV for each top Ta. That pattern is this cell's, not a measured one, and an adsorbate can change it. The clean face is metastable, as a rearranged form of a slab of 64 atoms lies about 0.9 eV lower in r²SCAN+rVV10.", "definition": "A binding energy is the energy that takes one electron out of that atom's core shell, with the other electrons relaxed and the nuclei held, as in the main line of an X-ray photoelectron spectrum (XPS). It counts from the Fermi level. For a shift from a gas, the clean face's work function is added. A shift is this line less the other, so that a positive one is a higher binding energy. Its initial-state part is the change in the depth of the shell's Kohn–Sham level without a hole, and its final-state part is the rest, which is negative where the hole is better screened. Satellites, multiplets and vibrations are left out.", "method": "Plane-wave PAW DFT in VASP 6.6.1, in r²SCAN, RPBE and PBEsol, all on that one structure, with a cutoff of 450 eV, real-space projectors, Gaussian smearing of 0.15 eV, a Γ-centred 3×3 mesh, and the Coulomb kernel cut off across the vacuum. The PAW files are Ta_pv, N_GW and F. Each energy is the difference of two self-consistent total energies, with and without the hole (ΔSCF). The hole is spherical and has no spin, and the rest of the core is frozen. The runs have no spin. The electron goes to the Fermi level. Our own classical correction, for a charge and its mirror image with the calculated dipole, takes out the repulsion of the hole's periodic images. Charges are Bader's, from critic2, and count the hole's own. They're only a rough guide to a shift, since a hole makes its atom's basin swell, and the border between two atoms of one element moves easily. So a species' gain of Bader electrons overstates what the hole draws from the slab, most of all where its atom is bonded to the surface. A bond here is a distance within about 0.4 Å of the sum of two covalent radii.", "scale": "The calculation gives only differences, so each functional is made to match one measured line of each element, which no shift depends on: F 1s at 694.31 eV in HF gas (as given by Beach, 1985); N 1s at 405.52 eV in NH3 gas (as given by Jana and Herbert, 2023); Ta 4f7/2 at 21.6 eV from the Fermi level in tantalum (as given by the X-Ray Data Booklet).", "known_errors": "Our lab check was on faces of metals, clean and with atoms or small molecules. r²SCAN missed 19 measured shifts of the substrate's own top atoms by 0.07 eV on average, or 20% of their mean size (RPBE by 0.06 eV and PBEsol by 0.06 eV), and by 0.1 at most, and had the right sign in 15 of the 15 of 0.2 eV or more. It missed 34 binding energies by 0.20 eV on average, or 0.05% (RPBE by 0.26 eV and PBEsol by 0.27 eV), and by 0.7 at most. In a change of those from one species or surface to another it missed by 0.29 eV, or 23% of the changes' mean size. That met our own marks. It had no case like this one, with such a species on this sort of substrate, so these values' errors may be larger. The scale of Ta is set in a metallic crystal, and carries over to other materials less well. On such scales r²SCAN's binding energies of gases were off from measurements by -0.1 to +0.1 eV for Sn, -1.2 to -0.3 eV for Ti, -1.1 to -0.3 eV for Cr, +0.3 to +0.4 eV for Fe and +0.2 to +0.9 eV for Co (at most 0.3%), and no other element was tested. A distance between such a line and another element's has that error too, and shifts between like compounds should be surer. On the molecules by which we chose the PAW files, r²SCAN's shifts differed on average from those of all-electron PySCF, whose whole core relaxes, by 0.03 eV for F (3%; 8 molecules; 0.01 eV in the final-state part alone), 0.04 eV for N (1%; 8 molecules; 0.02 eV in the final-state part alone) and 0.19 eV for Ta (6%; 3 molecules; 0.07 eV in the final-state part alone). In tests on Al, Cu or Ru, a line moved by 0.02 eV on average and 0.07 at most with the holes twice as far apart, at the same coverage (6 holes, in PBEsol); by 0.01 eV on average and 0.02 at most with a finer k-mesh (6 holes, in PBEsol); by 0.04 eV on average and 0.14 at most with a cutoff of 600 eV and exact projectors (6 holes, in r²SCAN). At the top of a tall species the holes' distance moved one by 0.11 eV. No thicker slab of a metal was tested. No shift of a surface species from a free molecule was checked against measurements, and such a one also has the error of the face's vacuum level. The lines are for this coverage, and include the field of the species in the other cells. In three PBEsol tests outside metals, a quarter of the coverage moved a line by 0.14 to 0.37 eV, or 14 to 27% of the species' change to the vacuum level. A line also depends on its structure: bonds 0.02 Å shorter moved one molecule's Hf 4f by 0.22 eV.", "substrate": {"about": "Its own lines are of a hole in a supercell of 128 atoms of the bulk crystal, at the slab's calculated lattice. The scales' crystals have lattices of their own, so even a pure metal's line can differ a little from the one that sets its scale.", "doubt": "Ta's levels in the clean slab's middle lie 0.8 eV higher than the bulk's, from the Fermi level in r²SCAN. So the slab is probably too thin, or too distorted, and its lines and shifts may be off by as much.", "binding_energy_eV": {"Ta 4f7/2": {"r²SCAN": 24.02, "RPBE": 23.92, "PBEsol": 23.89}, "N 1s": {"r²SCAN": 398.42, "RPBE": 398.45, "PBEsol": 398.64}}, "clean_face's_work_function_eV": {"r²SCAN": 3.28, "RPBE": 3.18, "PBEsol": 3.49}, "work_function_with_the_species_in_r²SCAN_eV": 4.23}, "lines": [{"line": "F 1s", "atom": "F1", "which_is": "F, bonded to Ta of the surface", "atoms_like_it_with_itself": 2, "bond_lengths_ang": {"surface Ta": [1.91]}, "height_over_the_clean_face's_outermost_heavy_atom_ang": 1.4, "binding_energy_eV": {"r²SCAN": 684.14, "RPBE": 684.11, "PBEsol": 684.12}, "shifts": [{"from": "free NF3's F bonded to N", "eV": {"r²SCAN": -7.38, "RPBE": -7.3, "PBEsol": -7.16}, "initial-state_part_in_r²SCAN_eV": -4.24, "final-state_part_in_r²SCAN_eV": -3.14}], "in_r²SCAN": {"bader_charge_without_and_with_the_hole_e": [-0.69, 0.0], "species'_gain_of_bader_electrons_with_the_hole": 0.33, "range_of_the_like_atoms'_initial-state_shifts_from_this_one_eV": [0.0, 0.19], "correction_for_the_hole's_images_already_included_eV": -0.01}}, {"line": "F 1s", "atom": "F2", "which_is": "F, bonded to Ta of the surface", "atoms_like_it_with_itself": 1, "bond_lengths_ang": {"surface Ta": [1.88]}, "height_over_the_clean_face's_outermost_heavy_atom_ang": 1.5, "binding_energy_eV": {"r²SCAN": 685.36, "RPBE": 685.27, "PBEsol": 685.27}, "shifts": [{"from": "free NF3's F bonded to N", "eV": {"r²SCAN": -6.15, "RPBE": -6.14, "PBEsol": -6.01}, "initial-state_part_in_r²SCAN_eV": -3.17, "final-state_part_in_r²SCAN_eV": -2.98}], "in_r²SCAN": {"bader_charge_without_and_with_the_hole_e": [-0.67, 0.01], "species'_gain_of_bader_electrons_with_the_hole": 0.34, "correction_for_the_hole's_images_already_included_eV": -0.02}}, {"line": "N 1s", "atom": "N3", "which_is": "N, bonded to 2 Ta of the surface", "atoms_like_it_with_itself": 1, "bond_lengths_ang": {"surface Ta": [1.83, 1.92]}, "height_over_the_clean_face's_outermost_heavy_atom_ang": 1.3, "binding_energy_eV": {"r²SCAN": 396.44, "RPBE": 396.42, "PBEsol": 396.59}, "shifts": [{"from": "the substrate's own line", "eV": {"r²SCAN": -1.98, "RPBE": -2.03, "PBEsol": -2.05}, "initial-state_part_in_r²SCAN_eV": -2.14, "final-state_part_in_r²SCAN_eV": 0.16}, {"from": "free NF3's N bonded to 3 F", "eV": {"r²SCAN": -14.48, "RPBE": -14.28, "PBEsol": -14.05}, "initial-state_part_in_r²SCAN_eV": -9.27, "final-state_part_in_r²SCAN_eV": -5.21}], "in_r²SCAN": {"bader_charge_without_and_with_the_hole_e": [-1.28, -1.13], "species'_gain_of_bader_electrons_with_the_hole": 0.86, "correction_for_the_hole's_images_already_included_eV": 0.0}}, {"line": "Ta 4f7/2", "atom": "Ta4", "which_is": "surface Ta bonded to 3 N, and to N and F of the species", "atoms_like_it_with_itself": 1, "bond_lengths_ang": {"N": [2.04, 2.05, 2.8], "species N": [1.83], "species F": [1.88]}, "height_over_the_clean_face's_outermost_heavy_atom_ang": 0.3, "binding_energy_eV": {"r²SCAN": 25.01, "RPBE": 24.69, "PBEsol": 24.6}, "shifts": [{"from": "the substrate's own line", "eV": {"r²SCAN": 0.98, "RPBE": 0.77, "PBEsol": 0.7}, "initial-state_part_in_r²SCAN_eV": 0.24, "final-state_part_in_r²SCAN_eV": 0.74}], "in_r²SCAN": {"bader_charge_without_and_with_the_hole_e": [2.49, 2.13], "correction_for_the_hole's_images_already_included_eV": 0.0}}, {"line": "Ta 4f7/2", "atom": "Ta5", "which_is": "surface Ta bonded to 5 N, and to F of the species", "atoms_like_it_with_itself": 2, "bond_lengths_ang": {"N": [2.1, 2.15, 2.18, 2.21, 2.29], "species F": [1.91]}, "height_over_the_clean_face's_outermost_heavy_atom_ang": -0.5, "binding_energy_eV": {"r²SCAN": 24.34, "RPBE": 24.12, "PBEsol": 24.06}, "shifts": [{"from": "the substrate's own line", "eV": {"r²SCAN": 0.32, "RPBE": 0.21, "PBEsol": 0.17}, "initial-state_part_in_r²SCAN_eV": 0.2, "final-state_part_in_r²SCAN_eV": 0.12}], "in_r²SCAN": {"bader_charge_without_and_with_the_hole_e": [2.29, 1.79], "correction_for_the_hole's_images_already_included_eV": 0.0}}, {"line": "Ta 4f7/2", "atom": "Ta6", "which_is": "surface Ta bonded to 3 N, and to N of the species", "atoms_like_it_with_itself": 1, "bond_lengths_ang": {"N": [1.99, 2.0, 2.05], "species N": [1.92]}, "height_over_the_clean_face's_outermost_heavy_atom_ang": 0.0, "binding_energy_eV": {"r²SCAN": 23.72, "RPBE": 23.48, "PBEsol": 23.41}, "shifts": [{"from": "the substrate's own line", "eV": {"r²SCAN": -0.31, "RPBE": -0.44, "PBEsol": -0.48}, "initial-state_part_in_r²SCAN_eV": -0.61, "final-state_part_in_r²SCAN_eV": 0.3}], "in_r²SCAN": {"bader_charge_without_and_with_the_hole_e": [2.06, 1.6], "correction_for_the_hole's_images_already_included_eV": 0.0}}], "agreement_of_the_functionals": {"shifts_whose_sign_they_agree_on": 7, "shifts_whose_sign_they_disagree_on": 0, "their_mean_span": "0.21 eV, or 5% of the shifts' mean size"}, "clean_face's_top_atoms'_binding_energies_in_r²SCAN_eV": ["N bonded to 5 Ta, 0.0 Å deep: 397.65", "Ta bonded to 5 N, 0.7 Å deep: 23.85", "N bonded to 5 Ta, 0.6 Å deep: 397.33"], "structure": {"about": "In Å, with z along the outward normal. The atoms with lines are numbered, and the rest of the species and the slab's nearest atoms follow.", "cell_ang": [[12.409, 0.0, 0.0], [0.0, 12.409, 0.0], [0.0, 0.0, 17.0]], "atoms": ["F1 0.00 0.00 0.00", "F2 6.54 3.12 0.14", "N3 3.67 3.09 -0.04", "Ta4 5.15 3.13 -1.12", "Ta5 0.08 -0.13 -1.91", "Ta6 2.26 3.13 -1.34", "F 3.31 6.31 0.00", "Ta 3.18 6.42 -1.89", "N 1.57 4.91 -1.91", "N 1.59 1.34 -1.94", "N 4.87 1.31 -2.00", "N 3.22 3.13 -3.15", "N 4.86 4.95 -2.00", "N -1.45 -1.63 -1.81", "N 1.67 -1.60 -1.66", "N -1.49 1.42 -1.98", "N 0.33 0.03 -4.18", "Ta -0.40 3.14 -2.08", "N 1.58 -4.57 -1.58", "N 4.84 7.86 -1.95", "Ta 0.17 -3.09 -2.06", "Ta -1.44 -1.40 -4.13", "N -4.44 1.51 -2.00", "N 7.91 4.87 -1.92", "Ta 1.78 -1.53 -4.04", "Ta -1.40 1.32 -4.19", "N 6.22 3.19 -4.03", "Ta 1.79 1.79 -4.11", "Ta 1.81 4.52 -4.13", "Ta -3.05 -0.13 -2.09", "Ta 3.23 -0.21 -2.10"]}, "run_times": ["the ground state of a slab in VASP, in PBEsol and then RPBE and then r²SCAN (100 atoms): 1,995 s on 16 vCPUs (AMD EPYC).", "a core hole of a slab in VASP, in PBEsol and then RPBE and then r²SCAN, 6 runs (100 atoms): 1,646 to 2,904 s each on 16 vCPUs (AMD EPYC, Intel Xeon)."]}